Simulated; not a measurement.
{"formula": "UCo5", "space_group": "R-3m", "property": "Bader charges", "method": {"name": "r²SCAN, with Bader's analysis of the density", "program": "our DFT code", "known_error": "In our tests on over 100 crystals, our DFT code's and VASP's mean charges of an element differed by 0.01 e in the median, and by about 0.3 e at most, in perchlorates, where our DFT code's match a calculation with all the electrons."}, "notes": ["Sites are numbered by element in the order of the structure's list, and are given only where an element's atoms differ by 0.05 e or more.", "A Bader charge is not an oxidation state: in a salt it's usually smaller, and in an alloy it also counts how the atoms share the space.", "Our own script averages the atoms' charges, and gives any maximum of the density on a bond between two like atoms of a non-metal or metalloid to those atoms.", "Electrons between the atoms, as in an electride, count as an atom's unless the density has a maximum there.", "The values leave out spin–orbit coupling.", "The remaining notes are on the crystal's structure and ground state.", "r²SCAN puts the magnetic metals Cr, Fe and Co too low in energy beside many of their compounds, so one that has been made can seem unstable, most of all where that element is among its competing phases.", "A partly filled 5f shell has several states in r²SCAN, and a calculation can end in one that is up to 0.1 eV per atom above the lowest, with another gap and another ranking of the magnetic orders. In our tests, r²SCAN's volumes for metals with moments on uranium ran from 4% too small to 7% too large.", "DFT can miss strong correlation in the 5f bands of uranium, so the real states at the Fermi level may be quite different.", "r²SCAN can give a metal moments that are too large, or that the real one lacks, and can choose the wrong order."], "caution": "The crystal's structure or ground state is in some doubt; see the notes after the results.", "structure": {"cell": {"a": 4.747, "c": 36.324}, "sites": [["U", "3a", 0, 0, 0], ["U", "6c", 0, 0, 0.1006], ["Co", "6c", 0, 0, 0.2207], ["Co", "6c", 0, 0, 0.3337], ["Co", "6c", 0, 0, 0.4656], ["Co", "9d", 0.5, 0, 0.5], ["Co", "18h", 0.1647, 0.8353, 0.3902]], "relaxed_in": "r²SCAN", "starting_structure": "a calculated one from the Materials Project"}, "values": {"mean_charges_e": {"U": 1.24, "Co": -0.25}, "charges_of_unlike_sites_e": {"U1": 1.33, "U2": 1.19, "Co1": -0.34, "Co2": -0.3, "Co3": 0.01, "Co4": -0.22, "Co5": -0.3}, "mean_basin_volumes_Å3": {"U": 18.5, "Co": 12.1}}, "ground_state": {"method": "r²SCAN", "program": "our DFT code", "energy_above_hull_meV_per_atom": 35, "magnetic_order": "ferrimagnetic"}, "notes_on_the_results": {"notes": ["The remaining notes are on the crystal's structure and ground state.", "Learned potentials relaxed some other structures of this formula and put them higher, and DFT didn't calculate them, so one may still be lower.", "The ground state's moments on uranium are the spins alone, without the orbital moments that spin–orbit coupling brings. The real moments on uranium, and their order, may be quite different, and in many such metals they vanish."]}, "run_times": {"this_property": ["Our DFT code, r²SCAN single point with Bader charges (18 atoms, 432 k-points, spin-polarised): 1.7 min on 16 vCPUs (AMD EPYC)."]}}